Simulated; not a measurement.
{"formula": "NiAl6Ge2", "space_group": "P-62m", "property": "relaxed structure and formation energy", "method": {"name": "r²SCAN", "program": "dft", "known_error": "On alloys and other crystals with few anions or none in our tests, it missed measured formation enthalpies by 0.05 eV per atom and volumes by 1.5% on average. Its competing phases and elements may have used any of our builds. Put on one zero, their energies agreed within 0.13 meV per atom in nine of ten, but about one magnetic run in fifty ended in another state."}, "notes": ["A learned potential took the relaxation's first steps, and DFT finished it. No distortion of lower symmetry was looked for, except any that an order of spins or orbitals brings, so the crystal may be unstable against one.", "The hull is built from a list of measured and predicted phases of these elements, in the same method. Most of those were relaxed by a learned potential and then loosely by DFT, which in a few left the potential's cell as it was.", "In our tests the cohesive energies of 22 transition metals missed by 0.4 eV per atom on average, and a compound carries its elements' errors in proportion.", "The states at the Fermi level are averaged over about 0.1 eV.", "A label such as Al1 counts that element's sites, in the structure's order.", "The formation energy is relative to ferromagnetic fcc Ni, fcc Al and diamond Ge.", "Our list of phases has no other structure of this formula, so none was compared."], "caution": "Some of these results are doubtful; see the notes after them.", "values": {"formation_energy_eV_per_atom": -0.103, "energy_above_hull_meV_per_atom": 80, "cohesive_energy_eV_per_atom": 3.88, "band_gap_eV": 0.0, "states_at_fermi_level_per_eV_per_atom": 0.38, "unenhanced_sommerfeld_coefficient_mJ_per_K2_per_mol_of_atoms": 0.88, "density_g_per_cm3": 4.25, "volume_Å3_per_atom": 15.88, "magnetic_order": "none", "dimensions_of_bonding": 3, "is_polar": false, "nearest_neighbours_Å": {"Ni–Al": 2.46, "Al–Ge": 2.56}, "neighbours": {"Ni": "9 Al (3 at 2.46 and 6 at 2.47 Å) [tricapped trigonal prism]", "Al1": "1 Ni at 2.46 Å, 4 Ge at 2.81 Å and 6 Al (4 at 2.87 and 2 at 3.18 Å)", "Al2": "2 Ni at 2.47 Å, 2 Ge at 2.56 Å and 8 Al (2 at 2.75, 4 at 2.87 and 2 at 3.18 Å)", "Ge": "9 Al (3 at 2.56 and 6 at 2.81 Å)"}, "shortest_distances_of_other_pairs_Å": {"Ni–Ni": 3.78, "Ge–Ge": 3.78}, "lowest_mixture_of_other_formulas": [{"formula": "NiAl3", "space_group": "Pnma", "share_of_atoms": 0.444, "formation_energy_eV_per_atom": -0.412, "structure_is_from": "the Materials Project"}, {"formula": "Al", "share_of_atoms": 0.333}, {"formula": "Ge", "share_of_atoms": 0.222}], "energy_above_that_mixture_meV_per_atom": 80}, "structure": {"cell": {"a": 6.605, "c": 3.782}, "sites": [["Ni", "1a", 0, 0, 0], ["Al", "3f", 0.3727, 0, 0], ["Al", "3g", 0.7593, 0, 0.5], ["Ge", "2d", "1/3", "2/3", 0.5]], "relaxed_in": "r²SCAN", "before_relaxation": {"source": "a calculated one from the Alexandria database", "space_group": "P-62m", "cell": {"a": 6.625, "c": 3.886}, "sites": [["Ni", "1a", 0, 0, 0], ["Al", "3f", 0.3745, 0, 0], ["Al", "3g", 0.7595, 0, 0.5], ["Ge", "2d", "1/3", "2/3", 0.5]]}}, "notes_on_the_results": {"notes": ["In a separate calculation of its elastic constants at 0 K, a strain lowered the structure's energy, so it came out mechanically unstable. These values are for it undistorted.", "No lower state came from starting with parallel or opposed spins."]}, "run_times": {"relaxation_and_ground_state": ["The learned potential PET-OMat, first guess at the structure, which DFT may not use (9 atoms): 17 s on 4 vCPUs (Intel Xeon).", "r²SCAN single point, 9 runs: from 6 s (9 atoms, 324 k-points, light settings) to 14 s (18 atoms, 135 k-points, spin-polarised, light settings) on 4 vCPUs (AMD EPYC), summing to 87 s.", "r²SCAN single point, 2 runs (18 atoms, spin-polarised, light settings): 11 s (162 k-points) and 12 s (180 k-points) on 16 vCPUs (AMD EPYC).", "r²SCAN relaxation (9 atoms, 360 k-points, 6 steps): 19 s on 4 vCPUs (AMD EPYC).", "r²SCAN relaxation (9 atoms, 832 k-points, 5 steps): 8 s on 16 vCPUs (AMD EPYC).", "r²SCAN single point with band energies (9 atoms, 396 k-points, bands at 144 k-points): 23 s on 4 vCPUs (AMD EPYC).", "Together these used 18 vCPU-minutes."]}}